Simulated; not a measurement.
{"formula": "HfFe3Si2", "space_group": "C2/m", "property": "Bader charges", "method": {"name": "r²SCAN, with Bader's analysis of the density", "program": "our DFT code", "known_error": "In our tests on over 100 crystals, our DFT code's and VASP's mean charges of an element differed by 0.01 e in the median, and by about 0.3 e at most, in perchlorates, where our DFT code's match a calculation with all the electrons."}, "notes": ["Sites are numbered by element in the order of the structure's list, and are given only where an element's atoms differ by 0.05 e or more.", "A Bader charge is not an oxidation state: in a salt it's usually smaller, and in an alloy it also counts how the atoms share the space.", "Our own script averages the atoms' charges, and gives any maximum of the density on a bond between two like atoms of a non-metal or metalloid to those atoms.", "Electrons between the atoms, as in an electride, count as an atom's unless the density has a maximum there.", "The values leave out spin–orbit coupling.", "The remaining notes are on the crystal's structure and ground state.", "r²SCAN puts the magnetic metals Cr, Fe and Co too low in energy beside many of their compounds, so one that has been made can seem unstable, most of all where that element is among its competing phases.", "r²SCAN can give a metal moments that are too large, or that the real one lacks, and can choose the wrong order."], "structure": {"cell": {"a": 15.457, "b": 3.814, "c": 8.718, "beta": 109.14}, "sites": [["Hf", "2a", 0, 0, 0], ["Hf", "4i", 0.1543, 0, 0.7288], ["Fe", "2d", 0, 0.5, 0.5], ["Fe", "4i", 0.0427, 0, 0.3637], ["Fe", "4i", 0.2049, 0, 0.4003], ["Fe", "4i", 0.3207, 0, 0.0225], ["Fe", "4i", 0.3736, 0, 0.7896], ["Si", "4i", 0.2018, 0, 0.1268], ["Si", "4i", 0.3581, 0, 0.5119], ["Si", "4i", 0.4633, 0, 0.208]], "relaxed_in": "r²SCAN", "starting_structure": "a guess, made by putting other elements into a known structure and scaling its cell"}, "values": {"mean_charges_e": {"Hf": 1.67, "Fe": -0.18, "Si": -0.57}, "charges_of_unlike_sites_e": {"Hf1": 1.63, "Hf2": 1.69, "Fe1": -0.28, "Fe2": -0.03, "Fe3": -0.1, "Fe4": -0.55, "Fe5": 0.01, "Si1": -0.45, "Si2": -0.47, "Si3": -0.78}, "mean_basin_volumes_Å3": {"Hf": 13.7, "Fe": 12.3, "Si": 15.2}}, "ground_state": {"method": "r²SCAN", "program": "our DFT code", "energy_above_hull_meV_per_atom": 54, "magnetic_order": "antiferromagnetic"}, "run_times": {"this_property": ["Our DFT code, r²SCAN single point with Bader charges (36 atoms, 225 k-points, spin-polarised): 5.2 min on 16 vCPUs (Intel Xeon)."]}}